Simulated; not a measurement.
{"formula": "Ca2Ag2Zn3", "space_group": "C2/m", "property": "Bader charges", "method": {"name": "r²SCAN, with Bader's analysis of the density", "program": "our DFT code", "known_error": "In our tests on over 100 crystals, our DFT code's and VASP's mean charges of an element differed by 0.01 e in the median, and by about 0.3 e at most, in perchlorates, where our DFT code's match a calculation with all the electrons."}, "notes": ["Sites are numbered by element in the order of the structure's list, and are given only where an element's atoms differ by 0.05 e or more.", "A Bader charge is not an oxidation state: in a salt it's usually smaller, and in an alloy it also counts how the atoms share the space.", "Our own script averages the atoms' charges, and gives any maximum of the density on a bond between two like atoms of a non-metal or metalloid to those atoms.", "Electrons between the atoms, as in an electride, count as an atom's unless the density has a maximum there."], "structure": {"cell": {"a": 10.219, "b": 4.566, "c": 6.701, "beta": 112.92}, "sites": [["Ca", "4i", 0.3449, 0, 0.2413], ["Ag", "4i", 0.3669, 0, 0.7758], ["Zn", "2a", 0, 0, 0], ["Zn", "4i", 0.1, 0, 0.4199]], "relaxed_in": "r²SCAN", "starting_structure": "a calculated one from the Alexandria database"}, "values": {"mean_charges_e": {"Ca": 1.36, "Ag": -0.89, "Zn": -0.31}, "charges_of_unlike_sites_e": {"Zn1": -0.27, "Zn2": -0.34}, "mean_basin_volumes_Å3": {"Ca": 14.7, "Ag": 26.5, "Zn": 20.6}}, "ground_state": {"method": "r²SCAN", "program": "our DFT code", "energy_above_hull_meV_per_atom": 31, "magnetic_order": "none"}, "run_times": {"this_property": ["Our DFT code, r²SCAN single point with Bader charges (7 atoms, 672 k-points): 14 s on 16 vCPUs (AMD EPYC)."]}}